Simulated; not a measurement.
{"formula": "Co0.5Mg0.5CrO4", "space_group": "Cmcm", "property": "random alloy", "of": {"alloy": "Co1-xMgxCrO4", "x": 0.5}, "method": {"name": "r²SCAN+U (U = 2.3 eV on Co and 1 eV on Cr) on a special quasirandom cell of 96 atoms, at 0 K and without the entropy of mixing; the gap is HSE06's without spin–orbit coupling, from that cell's highest filled level to its lowest empty one", "program": "The DFT code, and icet 4.0 for the arrangement", "known_error": "In our tests on 44 magnetic insulators of 3d metals, HSE06 missed the measured gap, mostly an edge of absorption, by 0.7 eV on average, and was usually too wide."}, "notes": ["The gap is that of one small arrangement, whose outermost levels may lie on a few atoms, so it can differ in a larger cell.", "In our tests two codes' mixing energies differed by up to 1.3 meV per atom, which here would be 0.03 eV in the interaction parameter.", "r²SCAN+U can choose the wrong magnetic order for an end member, or give one to a crystal that really has none.", "The distances are means over each shared site's 6 nearest atoms.", "The formation energy is relative to Co's fitted energy, hcp Mg, Cr's fitted energy and O₂'s fitted energy."], "structure": {"cell": {"a": 5.496, "b": 8.28, "c": 6.309}, "sites": [[{"Co": 0.5, "Mg": 0.5}, "4a", 0, 0, 0], ["Cr", "4c", 0, 0.3588, 0.25], ["O", "8f", 0, 0.2461, 0.0425], ["O", "8g", 0.2523, 0.4742, 0.25]], "relaxed_in": "r²SCAN+U", "starting_structure": "one between the relaxed CoCrO4 and MgCrO4, both begun in the structure of CoCrO4, which is a measured one from the Crystallography Open Database"}, "values": {"band_gap_eV": 2.8, "mixing_energy_meV_per_atom": 0.1, "interaction_parameter_eV_per_shared_site": 0.003, "formation_energy_eV_per_atom": -1.896, "net_spin_moment_μB_per_atom": 0.0, "mean_sizes_of_spin_moments_in_atomic_spheres_μB": {"Co": 2.58}, "density_g_per_cm3": 3.65, "volume_Å3_per_atom": 11.96, "volume_above_vegards_law_percent": -0.1, "mean_nearest_neighbour_distances_Å": {"Co–O": 2.08, "Mg–O": 2.09}}, "ground_state": {"method": "r²SCAN+U", "program": "dft", "energy_above_hull_meV_per_atom": 0}, "notes_on_the_results": {"notes": ["The cell's spins were started in the antiferromagnetic order that was found for CoCrO4, with its ions' orbitals filled as in the end members. No other start was tried, so a lower state may exist, and a real alloy's spins may be disordered. The mixing energy is taken from each end member's own lowest state, which for MgCrO4 has no moments.", "The structure is the supercell's average, in CoCrO4's symmetry, and the atoms lie up to 0.02 Å from its sites. A learned potential took the relaxation's first steps, and DFT finished it."]}, "run_times": {"this_property": ["r²SCAN+U single point, 20 runs: from 7 s (12 atoms, 60 k-points, light settings) to 2.5 min (24 atoms, 144 k-points, spin-polarised) on 4 vCPUs, summing to 8.6 min.", "r²SCAN+U search for the lowest filling of the orbitals, 2 runs (spin-polarised, light settings): 15 s (24 atoms, 12 k-points) and 3.0 min (12 atoms, 3×3×3 k-mesh) on 4 vCPUs.", "r²SCAN+U relaxation, 3 runs (12 atoms): from 15 s (320 k-points, 4 steps) to 26 s (60 k-points, 8 steps) on 4 vCPUs, summing to 57 s.", "r²SCAN+U relaxation (24 atoms, 144 k-points, spin-polarised, 5 steps): 5 s on one H100 GPU.", "r²SCAN+U single point with band energies, 2 runs (24 atoms, 144 k-points, spin-polarised): 73 s (bands at 97 k-points) and 82 s (bands at 32 k-points) on 4 vCPUs (Intel Xeon 6975P-C).", "The learned potential PET-OMat, first guess at the structure, which DFT may not use (12 atoms): 7 s on 4 vCPUs (AMD EPYC).", "r²SCAN+U single point, 2 runs (12 atoms): 8 s (288 k-points) and 23 s (60 k-points, spin-polarised) on 4 vCPUs.", "r²SCAN+U single point (96 atoms, 48 k-points, spin-polarised): 8.3 min on 16 vCPUs (Intel Xeon).", "r²SCAN+U relaxation (12 atoms, 60 k-points, 7 steps): 8 s on 4 vCPUs (AMD EPYC).", "r²SCAN+U relaxation (96 atoms, 12 k-points, spin-polarised, 5 steps): 3.6 min on 16 vCPUs (AMD EPYC).", "r²SCAN+U single point with band energies, 3 runs: from 22 s (12 atoms, 288 k-points, bands at 91 k-points) to 18 min (96 atoms, 48 k-points, bands at 38 k-points, spin-polarised) on 16 vCPUs (Intel Xeon), summing to 30 min.", "r²SCAN+U single point with band energies (12 atoms, 288 k-points, bands at 8 k-points): 6 s on 4 vCPUs (AMD EPYC).", "The learned potential PET-OMat, relaxations of the shaken end members, with the choice of their supercell (96 atoms): 31 s on 4 vCPUs (AMD EPYC).", "icet and the learned potential PET-OMat, search for a special quasirandom structure, and its relaxation to start DFT from (96 atoms): 31 s on 4 vCPUs (AMD EPYC).", "HSE06 single point with band energies (96 atoms, 8 k-points, bands at 2 k-points, spin-polarised): 12 min on 32 vCPUs (Intel Xeon).", "Together these used 19 vCPU-hours and 5 s of an H100.", "Its runs, timed or not, include those on its pure end members."]}}